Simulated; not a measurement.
{"formula": "CaAl4O7", "space_group": "C2/c", "property": "point defect", "of": {"defect": "Si on Al's site", "site": ["Al", "8f", 0.1632, 0.0861, 0.8038]}, "method": {"name": "HSE06 supercell at one k-point, with the atoms held where r²SCAN left them after a search in PBEsol, and corrected for its size", "program": "VASP 6.6.1, with our DFT code for the band gap and the permittivities, and pydefect 0.10.1 for the correction", "known_error": "Twenty donors' levels were 0.13 eV from measured ones on average, but the eight deeper than 0.1 eV were 0.3 off and the worst 1.2."}, "notes": ["Only the nearest neighbours are listed, so longer bonds may be left out.", "The remaining notes are on the crystal's structure and ground state.", "The gap in r²SCAN is typically 20 to 30% too narrow, by our tests."], "caution": "Some of these results are doubtful; see the notes after them.", "structure": {"cell": {"a": 12.855, "b": 8.876, "c": 5.449, "beta": 106.51}, "sites": [["Ca", "4e", 0, 0.1937, 0.25], ["Al", "8f", 0.1204, 0.4405, 0.7442], ["Al", "8f", 0.1632, 0.0861, 0.8038], ["O", "4e", 0, 0.4681, 0.25], ["O", "8f", 0.1152, 0.0532, 0.0689], ["O", "8f", 0.1185, 0.2549, 0.6489], ["O", "8f", 0.1929, 0.4436, 0.0808]], "relaxed_in": "r²SCAN", "starting_structure": "a measured one from the Crystallography Open Database"}, "values": {"host_band_gap_eV": 5.83, "stable_charges": [1, -1], "further_charges_may_be_stable": true, "transition_levels": [{"charges": "+1/-1", "above_valence_band_eV": 5.69, "below_conduction_band_eV": 0.13}]}, "ground_state": {"method": "r²SCAN", "program": "our DFT code", "energy_above_hull_meV_per_atom": 3, "magnetic_order": "none"}, "notes_on_the_results": {"notes": ["Charges from +1 to −1 were calculated, in a supercell of 96 atoms whose images lie 10.4 Å apart. There, at one mean-value k-point, away from Γ, VASP relaxed ten defect structures with PBEsol, and then, with r²SCAN, the best at each charge that the defect held. A relaxation stops, often at its first step in the second functional, once it is predicted to gain under 4 meV more in the first or 8 meV in the second, and that gain is counted. One that runs out of steps may have up to 50 meV left. The size correction (after Kumagai and Oba) uses a static permittivity of 6.2 to 13.5 by axis. Of two sites it is on the one that is lowest at a charge of +1, by 0.53 eV in PBEsol. Its other charges were started only there, and on another site its levels may differ.", "VASP then ran HSE06 on three of the defect's structures and on the perfect cell, with the atoms held. Those are the states that were stable in r²SCAN or might become so, and the hybrid hasn't tested any other charge. The valence-band top is the perfect cell's highest level, moved by r²SCAN's step from its k-point to the true top, and the gap of 5.8 eV is HSE06's by our DFT code.", "As the Fermi level rises through the gap, the defect's charge goes from +1 to −1. (+1/−1) lies 5.69 eV above the valence-band top and 0.13 eV below the conduction-band bottom. It takes more than one electron at once, but there the charge 0 lies 0.04 eV higher by a hydrogen-like estimate, so near that a negative U isn't shown.", "Counting from the valence-band top, the study from r²SCAN's energies, in the same gap, has (+1/−1) at 5.66 eV.", "At a charge of +1, it has 4 O at 1.63 to 1.66 Å, where Al had 4 O at 1.74 to 1.80 Å. At a charge of −1, it has 4 O at 1.75 to 2.00 Å, where Al had 4 O at 1.74 to 1.80 Å, and lies 0.5 Å off the site.", "HSE06 often makes so wide a gap too narrow, by a few tenths of an eV or, in the widest, by over 2 eV, so levels may lie further from one edge or both than is given, and one just inside the true gap may be missed."]}, "run_times": {"this_property": ["Our DFT code, r²SCAN single point (24 atoms, 36 k-points): 13 s on 4 vCPUs (AMD EPYC).", "Our DFT code, HSE06 single point (24 atoms, 30 k-points): 58 s on 16 vCPUs (AMD EPYC).", "Our DFT code, r²SCAN single point with band energies (24 atoms, 60 k-points, bands at 4 k-points): 16 s on 4 vCPUs (AMD EPYC).", "Our DFT code, r²SCAN DFPT Γ-point phonons, permittivity and Born charges with their ground state (24 atoms, 36 k-points, further k-points of its own for the field's response): 36 s on 16 vCPUs (AMD EPYC).", "pydefect, finite-size charge corrections, 11 runs: 2 to 3 s each on 4 vCPUs (AMD EPYC), summing to 28 s.", "Its runs, timed or not, include those on the perfect crystal, and the semilocal search for the defect's structures."]}}